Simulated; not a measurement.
{"formula": "Na2LaCeF8", "space_group": "I-4m2", "property": "refractive index and optical absorption", "method": {"name": "r²SCAN+U by independent particles, moved to HSE06's gap, without excitons, local fields, phonons or spin–orbit coupling", "program": "dft", "known_error": "We have no test on magnets, and in our tests on 54 other crystals with direct gaps over 1.2 eV, it missed the refractive index measured below the gap by 3% on average."}, "notes": ["Spin–orbit coupling, which is left out, splits a partly filled f shell, and may change the gap and this spectrum markedly.", "The onsets share the error of HSE06's gap. We have no test on such magnets, and in our tests on 44 magnetic insulators of 3d metals HSE06 missed the measured gap by 0.7 eV on average.", "The remaining notes are on the crystal's structure and ground state.", "In our tests on UO₂, CeO₂ and CeF₃, the gap in r²SCAN+U was about 1 to 3 eV too narrow (against the measured gaps in Chen and Kaltsoyannis, J. Phys. Chem. C 126, 11426, 2022; Lukens et al., Chemical Science, 2023; and Itoh et al., Journal of Luminescence, 2009).", "r²SCAN+U can choose the wrong magnetic order, or give one to a crystal that really has none."], "caution": "The crystal's structure or ground state is in some doubt; see the notes after the results.", "structure": {"cell": {"a": 5.617, "c": 11.304}, "sites": [["Na", "2a", 0, 0, 0], ["Na", "2c", 0, 0.5, 0.25], ["La", "2b", 0, 0, 0.5], ["Ce", "2d", 0, 0.5, 0.75], ["F", "16j", 0.2417, 0.2513, 0.6257]], "relaxed_in": "r²SCAN+U (U = 1 eV on Ce)", "starting_structure": "a calculated one from the Alexandria database"}, "values": {"refractive_index_at_long_wavelengths": 1.46, "electronic_permittivity": 2.13, "refractive_index_at_589_nm": 1.47, "refractive_index_at_589_nm_by_polarisation": {"across c": 1.46, "along c": 1.47}, "birefringence_at_long_wavelengths": 0.01, "birefringence_at_589_nm": 0.011, "abbe_number": 100, "onset_of_direct_absorption_at_1_per_μm_eV": 5.81, "onset_above_band_gap_eV": 1.13, "onset_of_direct_absorption_at_10_per_μm_eV": 10.3, "direct_absorption_at_589_nm_per_μm": 0, "efficiency_of_an_ideal_solar_cell_0.5_μm_thick_by_direct_absorption_percent": 0.0}, "ground_state": {"method": "r²SCAN+U", "program": "dft", "energy_above_hull_meV_per_atom": 27, "magnetic_order": "ferromagnetic", "kind_of_order_is_decided_in_this_method": false}, "notes_on_the_results": {"notes": ["Every transition is moved up by 2.72 eV, which makes the least direct gap 4.70 eV, as in HSE06. That is also its band gap, to within 0.02 eV.", "The transition across r²SCAN+U's least direct gap, at Γ, is forbidden or nearly so: its Kane energy 2|p|²/m is under 0.01 eV. No transition at that point up to 3.0 eV higher has a mean Kane energy of 1 eV.", "Direct absorption that is under 1 per μm, but can still matter in a thick piece, begins at the least direct gap of 4.70 eV.", "Some polarisation reaches 1 per μm at 5.77 eV, and each has done so by 8.93 eV. But they don't all reach it at once until 9.27 eV. By axis, it is first reached at 8.92 eV across c and 5.77 eV along c.", "The shift exceeds the gap that it corrects, so the strength of the absorption near the edge is uncertain. Where that absorption is strong, the index is uncertain too, even at long wavelengths. In a magnet one shift for all transitions is crude, and those within an ion's own shell, which colour many such crystals, are missing. r²SCAN+U misplaces the f levels of La and Ce, so the transitions from or to them are unreliable.", "The remaining notes are on the crystal's structure and ground state.", "The magnetic order is undecided, since the lowest states are too close to rank with confidence."]}, "run_times": {"this_property": ["HSE06 single point with band energies, 2 runs (12 atoms, 75 k-points, bands at 4 k-points, spin-polarised): 3.2 to 3.8 min each on 16 vCPUs (Intel Xeon).", "PBEsol+U single point, 2 runs (12 atoms, 16 k-points, spin-polarised): 6 to 8 s each on 4 vCPUs (Intel Xeon).", "PBEsol+U search for the lowest filling of the orbitals (12 atoms, 16 k-points, spin-polarised, light settings): 19 s on 4 vCPUs (Intel Xeon).", "r²SCAN+U single point with independent-particle optics, 2 runs (12 atoms, 200 k-points, spin-polarised): 97 s (1 k-point for the optics, 42 empty bands) and 14 min (62 empty bands, k·p interpolation between the k-points) on 4 vCPUs (Intel Xeon).", "Together these used 3.0 vCPU-hours."]}}